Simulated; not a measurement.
{"formula": "V5O12", "space_group": "C2", "property": "Bader charges", "method": {"name": "r²SCAN+U (U = 1 eV on V), with Bader's analysis of the density", "program": "our DFT code", "known_error": "In our tests on over 100 crystals, our DFT code's and VASP's mean charges of an element differed by 0.01 e in the median, and by about 0.3 e at most, in perchlorates, where our DFT code's match a calculation with all the electrons."}, "notes": ["Sites are numbered by element in the order of the structure's list, and are given only where an element's atoms differ by 0.05 e or more.", "A Bader charge is not an oxidation state: in a salt it's usually smaller, and in an alloy it also counts how the atoms share the space.", "Our own script averages the atoms' charges, and gives any maximum of the density on a bond between two like atoms of a non-metal or metalloid to those atoms.", "The remaining notes are on the crystal's structure and ground state.", "r²SCAN+U can choose the wrong magnetic order, or give one to a crystal that really has none.", "A U can give moments to a compound with one d electron that really has none, as it does the metal SrVO₃, and VO₂, whose ions really pair."], "caution": "The crystal's structure or ground state is in some doubt; see the notes after the results.", "values": {"mean_charges_e": {"V": 2.31, "O": -0.96}, "charges_of_unlike_sites_e": {"O1": -0.98, "O2": -0.94, "O3": -1.03, "O4": -1.01, "O5": -1.04, "O6": -0.77}, "mean_basin_volumes_Å3": {"V": 7.4, "O": 16.3}}, "structure": {"cell": {"a": 10.032, "b": 8.586, "c": 5.86, "beta": 110.25}, "sites": [["V", "2a", 0, 0, 0], ["V", "4c", 0.2001, 0.6615, 0.9807], ["V", "4c", 0.2191, 0.4819, 0.5066], ["O", "4c", 0.0999, 0.9939, 0.3267], ["O", "4c", 0.1244, 0.1659, 0.9512], ["O", "4c", 0.1329, 0.567, 0.6968], ["O", "4c", 0.1332, 0.8423, 0.9565], ["O", "4c", 0.1575, 0.5576, 0.2036], ["O", "4c", 0.1818, 0.302, 0.4836]], "relaxed_in": "r²SCAN+U (U = 1 eV on V)", "starting_structure": "a calculated one from the Alexandria database"}, "ground_state": {"method": "r²SCAN+U", "program": "our DFT code", "energy_above_hull_meV_per_atom": 48, "magnetic_order": "antiferromagnetic"}, "notes_on_the_results": {"notes": ["The remaining notes are on the crystal's structure and ground state.", "Another structure of this formula, one from the Materials Project in space group P2_1/c, lies 21 meV per atom below the crystal."]}, "run_times": {"this_property": ["Our DFT code, r²SCAN+U single point with Bader charges (34 atoms, 90 k-points, spin-polarised): 2.2 min on 16 vCPUs (AMD EPYC)."]}}